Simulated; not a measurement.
{"material": "Fm-3m Rh(111) on Pm-3m ZrRh₃(111)", "family": "joints between two conductors", "design": {"substrate": "ZrRh3", "film": "Rh", "fit": 1}, "method": "One abrupt interface between two stoichiometric slabs in vacuum, at 0 K, with the film strained to the substrate. Indices are on the axes of each space group's standard setting. Each crystal was relaxed beforehand in r²SCAN+rVV10 in VASP. The learned potential PET-MAD ranked its faces and endings, and with D3 chose the arrangement, and but for magnetic metals and some other magnets set the film's thinning and inner displacements and each slab's far face, which DFT holds as they are. r²SCAN+rVV10 in our DFT code (PAW, 480 eV, dipole correction) relaxed up to 6 Å on each side of the interface, and the same atoms of each slab alone, for up to three pairs of endings. The values are those of the pair with the highest work of separation less the cost of its two cuts, which is the potential's less what the bare slabs gain in DFT.", "check_against_measurements": {"summary": "The works were compared with published values for 30 pairs. The 6 pairs of solid elements, whose values rest on estimated surface energies, were 0.27 J/m² off (root mean square), but the 24 of a metal on a carbide, nitride or boride, mostly measured as liquid drops and then raised by 28% (the median by which the solid metals' calculated surface energies exceed their liquids' measured surface tensions), were 1.3 J/m² too high on average, and their differences hardly beat predicting none (1.15 against 1.26 J/m²). The work functions of 41 faces, nearly all of elements, were 0.31 eV off, and 0.11 eV too low on average. Works between other compounds, and the distance, are unchecked. About a fifth of the library was added after this comparison: most of its magnets, ordered alloys and semimetals, every crystal of over 24 atoms, and those with Pr, Nd or a noble gas.", "properties": {"work of separation": {"bar": "missed, with an error in a change of 1.18 J/m², against a bar of 0.45 and 1.44 for predicting no change", "least_change_taken_as_resolved": "1.45 J/m²"}, "contact potential": {"bar": "missed, with an error in a change of 0.41 eV, against a bar of 0.30 and 0.82 for predicting no change", "least_change_taken_as_resolved": "0.45 eV"}}}, "warnings": ["Nothing tests how far the two crystals would react in time, or whether this interface could be grown. Other faces, endings or oxygen contents can give very different values."], "substrate": {"formula": "ZrRh3", "space_group": "Pm-3m", "lattice_lengths_A": [3.922, 3.922, 3.922], "face": "(111)", "cells_in_the_ending": 1, "outer_planes_before_relaxing": "ZrRh₃, ZrRh₃ at 2.3 Å", "on_the_relaxed_bare_face": "each element's outermost atom lies at a depth of 0.0 Å for Rh and 0.1 Å for Zr", "bare_work_function_eV": 4.52}, "film": {"formula": "Rh", "space_group": "Fm-3m", "lattice_lengths_A": [3.795, 3.795, 3.795], "face": "(111)", "cells_in_the_ending": 1, "outer_planes_before_relaxing": "Rh, Rh at 2.2 Å", "note": "The lattice lengths are the unstrained crystal's, and the bare levels the strained film's.", "bare_work_function_eV": 5.13}, "fit": "4 cells of Rh(111) on 1 of ZrRh₃(111), with [01-1] along [10-1], in 26.6 Å² and 48 atoms; the film is strained by +3.4% and +3.4% in the plane and −1.7% along its normal", "values": {"work_of_separation_J_per_m2": 5.2, "shortest_distance_across_A": 2.68, "contact_potential_eV": 0.61}, "standard_errors": {}, "definitions": {"work_of_separation_J_per_m2": "The energy to part the interface into two relaxed slabs, with the film still strained.", "shortest_distance_across_A": "The shortest distance between an atom of the substrate and one of the film.", "contact_potential_eV": "The film's work function less the substrate's, on the bare faces that join."}, "search": ["the learned potential PET-MAD, with D3's dispersion, relaxed 32 placings, and has a work of separation of 5.41 J/m² for this one", "ZrRh₃ ends, before relaxing and in one cell of its face, in ZrRh₃, ZrRh₃ at 2.3 Å"], "other_endings": [], "bonding": "shortest distance across 2.68 Å (Rh–Rh, the film's atom first); contacts within 1.17 times their covalent radii and 0.7 Å of both atoms' shortest: Rh–Rh 33.8 per nm² at 2.68–2.70 Å, Rh–Zr 11.3 per nm² at 2.77–2.78 Å", "structure": {"cell_A": [[5.546, 0.0, 0.0], [-2.773, 4.803, 0.0], [0.0, 0.0, 38.4]], "symbols": "Zr Rh Rh Rh Zr Rh Rh Rh Zr Rh Rh Rh Zr Rh Rh Rh Zr Rh Rh Rh Zr Rh Rh Rh Rh Rh Rh Rh Rh Rh Rh Rh Rh Rh Rh Rh Rh Rh Rh Rh Rh Rh Rh Rh Rh Rh Rh Rh", "substrate_atoms": 24, "positions_from_the_learned_potential_A": [[2.78, 1.6, 7.19], [-1.38, 4.0, 7.16], [0.0, 1.61, 7.17], [1.38, 4.0, 7.16], [-0.0, 3.21, 9.37], [4.15, 0.8, 9.37], [2.77, 3.2, 9.36], [1.39, 0.81, 9.36], [2.77, 4.8, 11.63], [1.39, 2.4, 11.63], [0.0, 4.8, 11.63], [-1.39, 2.4, 11.63], [2.77, 1.6, 13.87], [-1.39, 4.0, 13.88], [0.0, 1.6, 13.88], [1.39, 4.0, 13.88], [-0.0, 3.2, 16.14], [4.16, 0.8, 16.14], [2.77, 3.19, 16.14], [1.39, 0.8, 16.13], [0.0, 0.0, 18.32], [1.41, 2.39, 18.41], [2.78, 0.02, 18.41], [4.14, 2.39, 18.41], [1.39, 0.8, 31.24], [1.39, 2.4, 29.16], [0.0, 1.6, 27.02], [1.39, 0.8, 24.86], [1.4, 2.39, 22.74], [0.0, 1.62, 20.59], [2.78, 3.2, 31.24], [-2.77, 4.8, 29.16], [1.39, 4.0, 27.02], [2.78, 3.21, 24.86], [0.0, 0.0, 22.71], [1.37, 3.99, 20.59], [4.17, 0.8, 31.24], [-1.38, 2.4, 29.16], [2.78, 1.6, 27.02], [4.17, 0.8, 24.86], [4.15, 2.39, 22.74], [2.77, 1.6, 20.6], [0.01, 3.2, 31.24], [0.0, 4.8, 29.16], [-1.38, 4.0, 27.02], [0.0, 3.2, 24.86], [2.77, 0.01, 22.74], [-1.36, 3.99, 20.59]], "relaxed_positions_A": [[2.78, 1.6, 7.19], [-1.38, 4.0, 7.16], [0.0, 1.61, 7.17], [1.38, 4.0, 7.16], [-0.0, 3.21, 9.37], [4.15, 0.8, 9.37], [2.77, 3.2, 9.36], [1.39, 0.81, 9.36], [2.77, 4.8, 11.63], [1.39, 2.4, 11.63], [0.0, 4.8, 11.63], [-1.39, 2.4, 11.63], [2.78, 1.6, 13.87], [-1.39, 4.0, 13.88], [0.0, 1.6, 13.88], [1.39, 4.0, 13.88], [0.01, 3.2, 16.13], [4.17, 0.8, 16.14], [2.78, 3.2, 16.14], [1.39, 0.8, 16.14], [0.01, -0.01, 18.35], [1.43, 2.38, 18.42], [2.78, 0.03, 18.42], [4.14, 2.38, 18.42], [1.38, 0.8, 31.26], [1.38, 2.4, 29.17], [-0.01, 1.61, 27.04], [1.37, 0.8, 24.88], [1.4, 2.4, 22.75], [0.0, 1.63, 20.59], [2.77, 3.2, 31.26], [-2.78, 4.8, 29.17], [1.38, 4.01, 27.04], [2.77, 3.21, 24.88], [-0.0, 0.0, 22.71], [1.36, 3.98, 20.6], [4.16, 0.8, 31.26], [-1.39, 2.4, 29.17], [2.77, 1.61, 27.04], [4.16, 0.8, 24.88], [4.14, 2.4, 22.75], [2.78, 1.6, 20.6], [-0.0, 3.2, 31.26], [-0.01, 4.8, 29.17], [-1.39, 4.01, 27.04], [-0.0, 3.2, 24.88], [2.77, 0.02, 22.75], [-1.35, 3.98, 20.59]], "largest_force_eV_per_A": 0.041}, "run_times": ["structure search with the learned potential PET-MAD and D3 (48 atoms): 88 s on 16 vCPUs (AMD EPYC).", "r²SCAN+rVV10 relaxation of a slab in our DFT code, 3 runs (24 to 48 atoms): 13 to 78 s each on 16 vCPUs (AMD EPYC, Intel Xeon).", "r²SCAN+rVV10 single point of a slab in our DFT code, 3 runs (24 to 48 atoms): 13 to 419 s each on 16 vCPUs (AMD EPYC)."]}